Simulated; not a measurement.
{"formula": "InAl7N8", "space_group": "Cm", "property": "a dopant's or impurity's charge states, levels and formation energy", "of": {"defect": "Sc on Al's site", "site": ["Al", "2a", 0.0872, 0, 0.6678]}, "series": ["Guests on Al's site in InAl7N8 (Cm)", "Sc on Al's site in different crystals"], "results": {"r²SCAN": {"method": {"name": "r²SCAN supercell at one k-point, searched from several starting structures in PBEsol, corrected for its size, and set against HSE06's band edges, with the energies of the states that are stable or nearly so from a larger supercell of 128 atoms", "program": "VASP 6.6.1 for the supercells and the alignment of the band edges, and our DFT code for the host's permittivities, gap in HSE06 and competing phases, with our own scripts for the search, the relaxations and the size correction", "known_error": "As it's run here, against 16 measured levels of s and p elements on a site (12 in Si or Ge), this method was 0.09 eV off on average, or 7% of the gap (34% at worst), where guessing mid-gap is 31% off. That passed our mark. It gave no value for 2 more. The tests of the method as it's run here weren't blind: the calculation, and our rules for which values count, were refined after results on those cases had been seen, though nothing was fitted to them. Localised holes have come out as much as 0.8 eV too deep, which for Zn in Ga₂O₃ was 108% of the measured depth. Formation energies were checked only for 8 interstitial 3d metals in Si, and were 0.43 eV (16%) from measured ones on average, and mostly too low.", "formation_energies": "They are VASP's, all lowered by 0.11 eV, which is our DFT code's difference from it on single points at a charge of 0, each with its own elements. That is because VASP's PAW files here are lighter."}, "values": {"host_band_gap_in_HSE06_eV": 4.53, "stable_charges": [1, 0], "transition_levels": [{"charges": "+1/0", "rests_on": "the carrier's orbital in the distorted cell without it, which avoids self-interaction", "above_valence_band_eV": 0.11, "below_conduction_band_eV": 4.42}], "formation_energy_with_fermi_level_at_valence_band_top_eV": {"+1": 0.82, "0": 0.93, "-1": 6.19}, "formation_energy_with_fermi_level_in_mid_gap_eV": 0.93, "growth_for_these_energies": {"chemical_potentials_from_elements_at_0_K_eV": {"Sc": -4.17, "Al": -3.06}, "in_equilibrium_with": ["the phases into which the crystal would decompose, in its place", "elemental In", "solid InN from the Materials Project", "solid AlN from the Materials Project", "solid ScN from the Materials Project"]}, "unpaired_electrons": {"+1": 1, "0": 0}}, "bader_charges": {"method": "Bader's partition of r²SCAN's density in our DFT code, on VASP's structures and spins, in units of e. They are usually much smaller than formal charges.", "by_the_cell's_charge": {"0": {"guest": 1.89, "atom_that_it_replaces": 2.49, "nearest_neighbours": [{"element": "N", "count": 4, "mean_charge": -2.29, "in_the_perfect_crystal": -2.44}]}}}, "second_code": {"method": "Our DFT code repeated the stable states in r²SCAN as single points on VASP's structures and spins, with its own PAW files and its own energies of the elements. It then searched each for a lower electronic state, with the spin free and the atoms held. The structures, the band edges, any change in a larger supercell and any hydrogen-like estimate are taken from the first calculation, so those aren't checked. For a localised carrier only the closed shell at its structure was repeated, since its energy is taken from that.", "levels_above_valence_band": {"(+1/0)": {"VASP_eV": 0.11, "dft_eV": 0.1, "difference_as_percent_of_the_gap": -0.2}}, "formation_energy_from_the_elements_in_mid_gap": {"VASP_eV": -0.07, "dft_eV": -0.18}, "search_by_charge": {"0": "It found no state more than 0.05 eV lower."}}}, "HSE06": {"method": {"name": "HSE06 supercell at one k-point, with the atoms relaxed from where r²SCAN left them after a search in PBEsol, and corrected for its size, with r²SCAN's changes of energy in a larger supercell of 128 atoms", "program": "Our DFT code, after the semilocal runs in VASP 6.6.1, with our own scripts for the search, the relaxations and the size correction", "known_error": "As it's run here, against 18 measured levels of s and p elements on a site (13 in Si or Ge), this method was 0.08 eV off on average, or 9% of the gap (36% at worst), and mostly too high, where guessing mid-gap is 32% off. That passed our mark. The tests of the method as it's run here weren't blind: the calculation, and our rules for which values count, were refined after results on those cases had been seen, though nothing was fitted to them. It usually binds a localised hole less deeply than the study in r²SCAN does."}, "values": {"host_band_gap_eV": 4.54, "stable_charges": [0], "transition_levels": []}}, "DD-RSH-CAM": {"method": {"name": "DD-RSH-CAM supercell at one k-point, with the atoms relaxed from where r²SCAN left them after a search in PBEsol, and corrected for its size, with r²SCAN's changes of energy in a larger supercell of 128 atoms", "program": "Our DFT code, after the semilocal runs in VASP 6.6.1, with our own scripts for the search, the relaxations and the size correction", "known_error": "As it's run here, against 16 measured levels of s and p elements on a site (13 in Si or Ge), this method was 0.10 eV off on average, or 10% of the gap (42% at worst), and mostly too high, where guessing mid-gap is 31% off. That passed our mark. It gave no value for 2 more. The tests of the method as it's run here weren't blind: the calculation, and our rules for which values count, were refined after results on those cases had been seen, though nothing was fitted to them. Localised holes have come out over 1 eV too deep, which for Li in MgO is over 150% of the measured depth."}, "values": {"host_band_gap_eV": 5.22, "stable_charges": [1, 0], "transition_levels": [{"charges": "+1/0", "above_valence_band_eV": 0.39, "below_conduction_band_eV": 4.83}], "capture_of_a_carrier": {"charge_before": 1, "captures": "electron", "zero_phonon_line_eV": 4.83, "relaxation_energy_eV": 0.63, "mean_phonon_energy_meV": 69, "huang_rhys_factor": 9.1, "classical_barrier_to_nonradiative_capture_eV": 7.01, "emission_peak_if_radiative_eV": 4.2, "emission_width_at_300_K_eV": 0.53}}}}, "agreement": "The functionals r²SCAN, HSE06 and DD-RSH-CAM disagree on whether this defect can turn positive (a donor level): in r²SCAN and DD-RSH-CAM it is stable at a charge of +1 and 0; in HSE06 at 0. A level counts here however deep it is, and needn't dope the crystal. The one level that can be compared is (+1/0): r²SCAN and DD-RSH-CAM put it 2% and 7% of the way up their gaps, and differ by 5% of the gap. These results aren't independent: the hybrids start from r²SCAN's structures and spins, or from each other's, and try no other charge, and r²SCAN takes HSE06's band edges.", "formation_energy_from_the_elements_in_mid_gap": {"about": "The guest comes from its element at 0 K, and any atom that it replaces returns to its own, so no compound limits their chemical potentials. The Fermi level is in the middle of HSE06's gap, and each method has its own lowest charge there. The elements have r²SCAN's structures and magnetic orders in each method, but for weak moments and moves worth under 0.05 eV, and any change that r²SCAN found in a larger supercell is added in each. Unless it's noted otherwise, the r²SCAN and rev-vdW-DF2 values are VASP's, shifted by our DFT code's difference from it on single points in r²SCAN. The HSE06 value comes from the same code and supercells as its levels, with no dispersion forces. The rev-vdW-DF2 value comes from single points in VASP on r²SCAN's structures and spins, at each charge within 0.5 eV of the lowest in r²SCAN. HSE06's and rev-vdW-DF2's formation energies haven't been checked against measurements. HSE06's value rests on elemental Sc, and a hybrid is poorly suited to a metal with partly filled d bands.", "r²SCAN": {"program": "VASP, shifted towards our DFT code", "charge": 0, "energy_eV": -0.18}, "HSE06": {"program": "our DFT code", "charge": 0, "energy_eV": -0.28, "by_charge_with_fermi_level_at_valence_band_top_eV": {"0": -0.28}}, "rev-vdW-DF2": {"program": "VASP, shifted towards our DFT code", "charge": 0, "energy_eV": -0.08}, "agreement": {"on_the_sign": "too near zero to tell", "spread_eV": 0.2, "spread_as_percent_of_the_mean_size": 111}}, "explaining_quantities": {"about": "These are for the first supercell, and the charges that came out stable, except those whose energy is only an estimate. Each functional relaxes from the last one's structure, and stops once it's predicted to gain under 8 meV more (16 in r²SCAN, after its first step), so distances may be a few hundredths of an Å off its own minimum, or still the last one's. One k-point can split bonds that should be equal, by as much as 6% for a soft centre in a narrow gap, and so a splitting of that size doesn't show a real distortion. A guest's move off its site may be false too. Orbitals are Kohn–Sham ones at the supercell's one k-point, which misses the band edges, and count from that functional's own valence-band top with no correction for the cell's charge, so they aren't transition levels. The nearest atoms needn't all be bonded.", "host_band_edges_on_r²SCAN's_structure_with_the_mean_potentials_aligned": {"r²SCAN": {"valence_band_top_eV": 0.0, "conduction_band_bottom_eV": 3.81}, "HSE06": {"valence_band_top_eV": -0.63, "conduction_band_bottom_eV": 3.9}}, "host_static_permittivity_in_r²SCAN_principal_values": [8.3, 8.3, 9.5], "r²SCAN": {"moments_and_shares": "within VASP's atomic spheres", "nearest_atoms_of_the_replaced_atom_Å": {"N": [1.89, 1.92, 1.92, 1.92]}, "by_charge": {"+1": {"nearest_atoms_Å": {"N": [2.06, 2.06, 2.09, 2.17]}, "guest_off_its_site_Å": 0.06, "largest_move_of_a_host_atom_Å": 0.3, "percent_of_the_trapped_carrier_on_the_guest": 4}, "0": {"nearest_atoms_Å": {"N": [2.05, 2.08, 2.08, 2.1]}, "guest_off_its_site_Å": 0.04, "largest_move_of_a_host_atom_Å": 0.18, "the_cell's_moment_μB": 0, "highest_filled_orbital": {"eV": -0.13, "percent_on_the_guest": 0}, "lowest_empty_orbital": {"eV": 4.69, "percent_on_the_guest": 6}}}}, "HSE06": {"moments_and_shares": "Hirshfeld's and Voronoi's, in our DFT code", "nearest_atoms_of_the_replaced_atom_Å": {"N": [1.89, 1.92, 1.92, 1.92]}, "by_charge": {"0": {"nearest_atoms_Å": {"N": [2.04, 2.07, 2.07, 2.09]}, "guest_off_its_site_Å": 0.04, "largest_move_of_a_host_atom_Å": 0.16, "the_cell's_moment_μB": 0, "highest_filled_orbital": {"eV": -0.16, "percent_on_the_guest": 0}, "lowest_empty_orbital": {"eV": 5.47, "percent_on_the_guest": 2}}}}, "DD-RSH-CAM": {"moments_and_shares": "Hirshfeld's and Voronoi's, in our DFT code", "nearest_atoms_of_the_replaced_atom_Å": {"N": [1.89, 1.92, 1.92, 1.92]}, "by_charge": {"+1": {"nearest_atoms_Å": {"N": [2.04, 2.05, 2.08, 2.13]}, "guest_off_its_site_Å": 0.06, "largest_move_of_a_host_atom_Å": 0.22, "the_cell's_moment_μB": 1, "moment_on_the_guest_μB": 0.02, "highest_filled_orbital": {"eV": -0.17, "percent_on_the_guest": 0}, "lowest_empty_orbital": {"eV": 1.63, "percent_on_the_guest": 4}}, "0": {"nearest_atoms_Å": {"N": [2.04, 2.07, 2.07, 2.09]}, "guest_off_its_site_Å": 0.03, "largest_move_of_a_host_atom_Å": 0.16, "the_cell's_moment_μB": 0, "highest_filled_orbital": {"eV": -0.17, "percent_on_the_guest": 1}, "lowest_empty_orbital": {"eV": 6.24, "percent_on_the_guest": 2}}}}}, "structure": {"host": {"relaxed_in": "r²SCAN", "relaxed_by": "our DFT code", "cell": {"a": 10.17, "b": 6.315, "c": 7.464, "beta": 132.77}, "sites": [["In", "2a", 0, 0, 0], ["Al", "2a", 0.0872, 0, 0.6678], ["Al", "2a", 0.5008, 0, 0.0076], ["Al", "2a", 0.5767, 0, 0.6676], ["Al", "4b", 0.2497, 0.2528, 0.5039], ["Al", "4b", 0.3373, 0.2498, 0.1753], ["N", "2a", 0.2086, 0, 0.0022], ["N", "2a", 0.277, 0, 0.6695], ["N", "2a", 0.6919, 0, 0.0059], ["N", "2a", 0.7506, 0, 0.6437], ["N", "4b", 0.0273, 0.2674, 0.1858], ["N", "4b", 0.439, 0.2528, 0.5054]], "starting_structure": "an ordered model of a disordered alloy, made by putting other elements into a structure from the Materials Project or the Crystallography Open Database and relaxing it with the learned potential PET-OMat"}, "defect_in_r²SCAN": {"supercell_vectors_Å": [[-5.07, 6.315, 5.478], [5.07, 6.315, -5.478], [-5.1, 6.315, -5.481]], "the_16_nearest_atoms_from_the_guest_by_charge_Å": {"+1": [["N", -0.68, -1.69, -0.97], ["N", -0.68, 1.69, -0.97], ["N", 2.09, 0.0, 0.03], ["N", -0.47, 0.0, 2.11], ["Al", 2.57, -1.6, -0.91], ["Al", 2.57, 1.6, -0.91], ["Al", -2.56, 1.61, -0.94], ["Al", 0.01, -1.61, -2.73], ["Al", 0.01, 1.61, -2.73], ["Al", -2.56, -1.61, -0.94], ["Al", -0.05, 3.19, -0.01], ["N", -3.19, 0.0, -0.17], ["Al", -0.05, -3.19, -0.01], ["Al", 2.6, 0.0, 1.87], ["In", -2.65, 0.0, 1.81], ["Al", 0.01, 1.66, 2.88]], "0": [["N", -0.47, 0.0, 2.0], ["N", -0.71, -1.7, -0.96], ["N", -0.71, 1.7, -0.97], ["N", 2.1, 0.0, 0.03], ["Al", 2.56, -1.61, -0.89], ["Al", 2.56, 1.61, -0.89], ["In", -2.56, 0.0, 1.84], ["Al", -0.01, -1.62, -2.72], ["Al", -0.01, 1.61, -2.72], ["Al", -2.59, 1.59, -0.91], ["Al", 2.55, 0.0, 1.9], ["Al", -2.6, -1.59, -0.91], ["Al", -0.08, 3.19, 0.0], ["Al", -0.08, -3.2, 0.0], ["N", -3.24, 0.0, -0.14], ["Al", 0.01, 1.59, 2.84]]}}}, "notes": {"on all the methods": ["Charges from +2 to −2 were calculated, in a supercell of 64 atoms whose images lie 9.8 Å apart. There, at one mean-value k-point, away from Γ, VASP relaxed 91 defect structures with PBEsol, and then, with r²SCAN, the best at each charge that the defect held. A relaxation stops, often at its first step in the second functional, once it is predicted to gain under 4 meV more in the first or 8 meV in the second (16 after its first step), and that gain is counted. One that runs out of steps may have up to 50 meV left. The size correction (after Kumagai and Oba) uses a static permittivity of 8.3 to 9.5 by axis. Of the structures in PBEsol, 4 began from random distortions on the reported site, at a charge of 0. Where PBEsol left other forms near the best there, the lowest few were relaxed in r²SCAN too. Last, one in PBEsol began from the best structure of a nearby charge. That stage found no clearly lower state that is counted. Each of three sites of Al had its own search through the charges. The numbers here are for the site Al1, on which the defect costs least in r²SCAN, to within 0.1 eV, in mid-gap. Of the five sites that Al has, only three were calculated.", "The levels on the other sites are only for information, and are from r²SCAN's energies in the first supercell, counted from HSE06's valence-band top. On Al5 it costs 0.04 eV more in mid-gap, and has (+1/0) at 0.07 eV. On Al4 it costs 0.24 eV more in mid-gap, and has no level in the gap.", "An electron that might trap itself beside it wasn't sought.", "Only the nearest neighbours are listed, so longer bonds may be left out.", "An element's sites are numbered in the order in which the structure lists them.", "Every value leaves out spin–orbit coupling, which in r²SCAN hardly changes the host's gap.", "The host was relaxed with its symmetry kept. On a coarser k-mesh that both codes took, VASP's gap with the supercell's PAW files differs from our DFT code's in HSE06 by −0.011 eV (−0.2%), and in DD-RSH-CAM by −0.041 eV (−0.8%). The conduction-band bottom is set by our DFT code's gap, so depths below it from VASP's cells would change by as much against VASP's own.", "DD-RSH-CAM's share of exact exchange comes from the electronic permittivity in r²SCAN, and wasn't made self-consistent. Fitted to the screening in the random-phase approximation on r²SCAN's bands, its inverse range is 1.43 Å⁻¹.", "The search can still miss a lower structure. In 91 settled defects of a random sample, twelve further random starting structures at each charge that they held lowered the least energy at some Fermi level by over 0.1 eV in 11, in r²SCAN's first supercell. The median of those falls was 0.4 eV (17% of the gap), and the largest 1.9 eV. Counting unstable charges too, 27 of 424 states fell by over 0.1 eV. This record's values include no such further random structures.", "To scale any error here, 0.1 eV is 2.2% of this crystal's gap in HSE06. The tests and other runs of ours that the methods' notes cite mostly used earlier builds of the programs."], "on r²SCAN": ["Aligned by the mean electrostatic potential, HSE06's valence-band top lies 0.63 eV below r²SCAN's, and its conduction-band bottom 0.09 eV above r²SCAN's, whose gap is 3.81 eV with the supercell's settings. Unless it is said below, a deep level stays put while those edges move, so its depth changes by that edge's shift.", "With r²SCAN, VASP also relaxed the states that are stable or nearly so in a larger supercell, of 128 atoms whose images lie 12.0 Å apart, and corrected them likewise. That changed their energies by −0.02 eV at +1 with the hole trapped and +0.03 eV at 0. The results include those changes, while the structures are the first cell's. Any other charge takes the change of the nearest one that was repeated without a trapped carrier. Counting from the valence-band top, the first cell alone gave (+1/0) at 0.06 eV.", "At the level (+1/0) the hole is localised on a single N (one with 2 Al, 1 In and 1 Sc neighbours), though it is at the point of spreading. Its energy is taken from the orbital that it empties, in the distorted cell with that orbital filled, since r²SCAN would spread it out, and moves with the valence-band top from r²SCAN to HSE06.", "At a charge of 0, it has 4 N at 2.05 to 2.10 Å, where Al had 4 N at 1.89 to 1.92 Å. At a charge of +1 the defect has the localised hole. 37% of its orbital is on one N, with 10% on one In and 17% in all on two more N nearby. The first N's 2 bonds to Al, of 1.86 Å, lengthen by 0.03 Å, its bond to Sc, of 2.05 Å, lengthens by 0.11 Å, and its bond to In, of 2.10 Å, lengthens by 0.10 Å.", "By these energies the crystal can't form from N₂ at 1000 K and 1 bar (−1.03 eV for N), so, of the growths that its competing phases allow, the one that needs the least of that gas is taken, whether or not it is the best. These energies put the crystal 45 meV per atom above its competing phases of other formulas, so it is taken as level with them, which narrows the chemical potentials' range or fixes them.", "Where Sc has a partly filled d or f shell, its levels are less sure, since r²SCAN misplaces such a shell.", "These further numbers aren't settled. The distortion that traps the hole costs 0.68 eV, so that its light would peak at 3.74 eV.", "With the Fermi level at the valence-band top, the formation energy is 3.56 eV at a charge of +2 and 11.53 eV at −2. By these runs those charges are never stable, and in a larger cell the defect may not keep them.", "At a charge of +1 the hole is no deeper than so loose a carrier can come out too deep, so it may not be localised at all. In GaN, two holes that spread as far over their neighbours as this one still came out about 0.2 eV too deep, or 6% of its gap, in the larger supercell. The level (+1/0) lies so near the valence-band top that the charge +1 may not be stable. HSE06 often makes so wide a gap too narrow, by a few tenths of an eV or, in the widest, by over 2 eV, so levels may lie further from one edge or both than is given, and one just inside the true gap may be missed. The edges' error also passes into the formation energies of charged states, and of those with a shallow or localised carrier.", "The chemical potentials rest on energies at 0 K in r²SCAN, by our DFT code, of the elements, the host and any competing phases, each relaxed within its symmetry and searched for lower magnetic states in small cells. Those phases were picked from lists of known and predicted crystals by earlier calculations and learned potentials' estimates, so one may have been missed. Unmeasured cells that seem to be only the host with a little of the guest weren't counted."], "on HSE06": ["Our DFT code then relaxed the perfect cell and five of the defect's structures in HSE06, on the same lattice. The perfect cell's atoms moved by up to 0.01 Å, which gained 0.01 eV, and the defect's structures were given the same moves beforehand. The valence-band top and the gap of 4.54 eV are HSE06's by our DFT code for the crystal's own cell, whose atoms were relaxed likewise, but on a k-mesh and with its symmetry kept. That widened the gap by 0.01 eV.", "At each structure's end our DFT code searched for a lower electronic state, with the net spin free. The atoms were held in that search, so it can miss a state that is lower only once they have moved. For the states that count it found none more than 0.03 eV lower.", "With r²SCAN, VASP also relaxed the states that are stable or nearly so in a larger supercell, of 128 atoms whose images lie 12.0 Å apart, and corrected them likewise. That changed their energies by −0.02 eV at +1 and +0.03 eV at 0. HSE06 wasn't run in that cell, and its energies at those charges are given the same changes. Any other charge takes the change of the nearest one that was repeated without a trapped carrier. Where its own hole is spread and not trapped, that state takes the change of the one without it.", "The defect is neutral at every Fermi level, with no level found in the gap. No positive state was found to be stable in the gap (though the crossing (+1/0) lies only 0.14 eV inside the valence band). No negative state was found to be stable in the gap.", "Counting from the valence-band top, the study from r²SCAN's energies, in HSE06's gap of 4.53 eV on r²SCAN's structure, has (+1/0) at 0.11 eV. That study's energy at a charge of +1 isn't plain r²SCAN's, whose self-interaction tends to spread a carrier. The trapped hole's energy is taken from its orbital, as calculated in the same structure without that carrier.", "At a charge of 0, it has 4 N at 2.04 to 2.09 Å, where Al had 4 N at 1.89 to 1.92 Å.", "The defect's own relaxation in HSE06 gained 0.03 eV at +2, 0.05 eV at +1, 0.01 eV at 0, 0.02 eV at −1 and 0.02 eV at −2.", "Where Sc has a partly filled d or f shell, its levels are less sure, since its starting structures and spins come from semilocal functionals, and a hybrid too can misplace such a shell.", "HSE06 often makes so wide a gap too narrow, by a few tenths of an eV or, in the widest, by over 2 eV, so levels may lie further from one edge or both than is given, and one just inside the true gap may be missed."], "on DD-RSH-CAM": ["Our DFT code then relaxed the perfect cell and five of the defect's structures in DD-RSH-CAM, on the same lattice. The perfect cell's atoms moved by up to 0.01 Å, which gained 0.01 eV, and the defect's structures were given the same moves beforehand. The valence-band top and the gap of 5.22 eV are DD-RSH-CAM's by our DFT code for the crystal's own cell, whose atoms were relaxed likewise, but on a k-mesh and with its symmetry kept. That widened the gap by 0.01 eV. DD-RSH-CAM's share of exact exchange falls from 100% at short range to 22% at long range, which is the inverse of the crystal's electronic permittivity, and is half way between at 0.3 Å.", "At each structure's end our DFT code searched for a lower electronic state, with the net spin free. The atoms were held in that search, so it can miss a state that is lower only once they have moved. For the states that count it found none more than 0.03 eV lower.", "With r²SCAN, VASP also relaxed the states that are stable or nearly so in a larger supercell, of 128 atoms whose images lie 12.0 Å apart, and corrected them likewise. That changed their energies by −0.02 eV at +1 and +0.03 eV at 0. DD-RSH-CAM wasn't run in that cell, and its energies at those charges are given the same changes. Any other charge takes the change of the nearest one that was repeated without a trapped carrier. Where its own hole is spread and not trapped, that state takes the change of the one without it.", "As the Fermi level rises through the gap, the defect's charge goes from +1 to 0. (+1/0) lies 0.39 eV above the valence-band top and 4.83 eV below the conduction-band bottom. No negative state was found to be stable in the gap.", "Counting from the valence-band top, the study from r²SCAN's energies, in HSE06's gap of 4.5 eV, has (+1/0) at 0.11 eV. That puts (+1/0) 4.42 eV below HSE06's conduction-band bottom. That study's energy at a charge of +1 isn't plain r²SCAN's, whose self-interaction tends to spread a carrier. The trapped hole's energy is taken from its orbital, as calculated in the same structure without that carrier.", "At a charge of 0, it has 4 N at 2.04 to 2.09 Å, where Al had 4 N at 1.89 to 1.92 Å. At a charge of +1, with one unpaired electron and 53% of the atoms' spin on one N, it has 4 N at 2.04 to 2.13 Å, where Al had 4 N at 1.89 to 1.92 Å.", "The defect's own relaxation in DD-RSH-CAM gained 0.04 eV at +2, 0.04 eV at +1, 0.01 eV at 0, 0.03 eV at −1 and 0.03 eV at −2.", "At a charge of +1 the defect can capture an electron from the conduction-band bottom, which frees 4.83 eV. The atoms then move, by 1.4 amu^½ Å in mass-weighted distance, and give 0.63 eV to phonons, so the emission peaks at 4.20 eV. Of that relaxation, 0.20 eV is the correction for the cell's size, mostly for the ions' polarisation beyond it. The motion and its forces are only those within the cell. By the forces that set off that motion, the phonons' mean energy is 69 meV, and so the Huang–Rhys factor is 9.1. That makes the band 0.49 eV wide at half its height in the cold, and 0.53 eV at 300 K. The two states' parabolas cross 7.0 eV up, which is the classical barrier to capture without light. Any error in DD-RSH-CAM's gap passes into these energies. Stiff modes rule the phonons' mean energy, so the Huang–Rhys factor is a lower bound. This hybrid's light, as it's calculated here, wasn't checked against measurement.", "Where Sc has a partly filled d or f shell, its levels are less sure, since its starting structures and spins come from semilocal functionals, and a hybrid too can misplace such a shell.", "The search can miss holes that are trapped on separate anions, and the hybrid was given a further start for them only where its notes say so, on one choice of atoms. So a state with several holes may lie lower than any here, by some tenths of an eV or more, which would move or add levels on the valence band's side."]}, "run_times": ["HSE06 single point, with a search for lower states, in our DFT code (64 atoms): 89 s on 8 vCPUs (AMD EPYC).", "HSE06 relaxation, with a search for lower states, in our DFT code, 6 runs (64 atoms): 68 to 765 s each on 8 vCPUs (AMD EPYC, Intel Xeon).", "HSE06 band edges of the host in our DFT code (16 atoms): 20 s on 16 vCPUs (AMD EPYC).", "HSE06 relaxation of the host's own cell in our DFT code (16 atoms): 82 s on 8 vCPUs (Intel Xeon).", "HSE06 band edges of the host in our DFT code (16 atoms): 69 s on 8 vCPUs (Intel Xeon).", "DD-RSH-CAM single point, with a search for lower states, in our DFT code, 2 runs (64 atoms): 76 to 201 s each on 8 vCPUs (AMD EPYC).", "DD-RSH-CAM relaxation, with a search for lower states, in our DFT code, 6 runs (64 atoms): 85 to 2,388 s each on 8 vCPUs (AMD EPYC, Intel Xeon).", "DD-RSH-CAM band edges of the host in our DFT code (16 atoms): 29 s on 16 vCPUs (AMD EPYC).", "DD-RSH-CAM relaxation of the host's own cell in our DFT code (16 atoms): 123 s on 8 vCPUs (Intel Xeon).", "DD-RSH-CAM band edges of the host in our DFT code (16 atoms): 55 s on 8 vCPUs (Intel Xeon).", "HSE06 single point of a reference in our DFT code, 2 runs (1 to 2 atoms): 12 to 32 s each on 8 vCPUs (AMD EPYC).", "r²SCAN single point, with a search for lower states, in our DFT code, 3 runs (64 atoms): 17 to 50 s each on 8 vCPUs (AMD EPYC).", "r²SCAN single point of a reference in our DFT code, 2 runs (1 to 2 atoms): 3 to 8 s each on 8 vCPUs (AMD EPYC)."]}